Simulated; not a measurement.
{"formula": "Er(BH4)3", "space_group": "Fm-3c", "property": "effective masses", "method": {"name": "r²SCAN without spin–orbit coupling or phonons, as the bare bands' conductivity masses, averaged over each edge's carriers at 300 K", "program": "Our DFT code and BoltzTraP2 26.3.1", "known_error": "We have no test with 4f electrons in the core, and in our tests against HSE06 with spin–orbit coupling, r²SCAN's mean masses were 8% off for the electrons of 12 semiconductors and 13% off for the holes of nine, which were mostly too light."}, "notes": ["The distance to the next band is the least at one k-point, among the states within 0.1 eV of the edge.", "Real 4f levels, which are left out, can lie within the gap, and then take the place of a band edge.", "Spin–orbit coupling splits a degenerate valence top, and in our tests on nine cubic crystals made the holes' density-of-states mass 1.8 times lighter.", "The remaining notes are on the crystal's structure and ground state.", "Er is calculated as trivalent, with its 4f electrons held in the core, so their moment and levels are left out. Its PAW file is pslibrary's, regenerated with an added f projector that was set by agreement with VASP.", "The gap in r²SCAN is usually too narrow, but the 4f levels that are left out, above all Pr's and Tb's, can really lie inside a wide gap, and make the real one narrower still."], "structure": {"cell": {"a": 10.869}, "sites": [["Er", "8b", 0, 0, 0], ["B", "24c", 0.25, 0, 0], ["H", "96i", 0, 0.0936, 0.1878]], "relaxed_in": "r²SCAN", "starting_structure": "a calculated one from the Alexandria database"}, "values": {"electron_mass_mₑ": 0.7, "electron_density_of_states_mass_mₑ": 3.4, "effective_density_of_conduction_states_at_300_K_per_cm3": 1.6e+20, "conduction_bottom_at": "Γ", "distance_to_the_next_conduction_band_eV": 0.0, "hole_mass_mₑ": 1.3, "hole_density_of_states_mass_mₑ": 2.9, "effective_density_of_valence_states_at_300_K_per_cm3": 1.2e+20, "valence_top_at": "Γ", "distance_to_the_next_valence_band_eV": 0.0}, "ground_state": {"method": "r²SCAN", "program": "our DFT code", "energy_above_hull_meV_per_atom": 0, "magnetic_order_without_4f_moments": "none"}, "notes_on_the_results": {"notes": ["Three bands meet at the conduction bottom, to within 5 meV.", "Three bands meet at the valence top, to within 5 meV."]}, "run_times": {"this_property": ["Our DFT code, r²SCAN single point with band energies, 2 runs (32 atoms, 3×3×3 k-mesh): 6 s (bands at 1 k-point) and 12 s (bands at 16 k-points) on 4 vCPUs (Intel Xeon).", "Our DFT code, r²SCAN single point with band energies, 5 runs (32 atoms, 3×3×3 k-mesh): from 8 s (bands at 84 k-points) to 14 s (bands at 114 k-points) on 16 vCPUs (Intel Xeon), summing to 61 s.", "BoltzTraP2, band interpolation and Boltzmann transport (32 atoms, 9 bands, 370 irreducible k-points): 8 s on 4 vCPUs (AMD EPYC).", "Together these used 18 vCPU-minutes."]}}